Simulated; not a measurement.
{"formula": "Mg14AlCrO16", "space_group": "Pmmm", "property": "magnetic ground state among collinear orders", "method": {"name": "r²SCAN+U (U = 1 eV on Cr)", "program": "dft", "known_error": "On oxides and halides with a U in our tests, it told rightly whether a magnet has a net moment or is an antiferromagnet in 158 of 184, missed measured ordered moments by 0.3 μB on average, and gave an order to 10 of 11 that really have none. Its competing phases and elements may have used any of our builds. Put on one zero, their energies agreed within 0.13 meV per atom in nine of ten, but about one magnetic run in fifty ended in another state."}, "notes": ["The moments are spins alone, and a site's is that within a sphere whose radius is about 0.4 of its atom's shortest bond.", "A label such as O6 counts that element's sites, in the structure's order.", "In our tests on oxides, the gap in r²SCAN with a U missed measured ones by 0.5 eV on average, and was about as often too wide as too narrow."], "caution": "Some of these results are doubtful; see the notes after them.", "structure": {"cell": {"a": 4.182, "b": 8.496, "c": 8.505}, "sites": [["Mg", "1a", 0, 0, 0], ["Mg", "1c", 0, 0, 0.5], ["Mg", "2o", 0.5, 0.2497, 0], ["Mg", "2p", 0.5, 0.2486, 0.5], ["Mg", "2s", 0.5, 0, 0.2514], ["Mg", "2t", 0.5, 0.5, 0.2519], ["Mg", "4u", 0, 0.2498, 0.2532], ["Al", "1e", 0, 0.5, 0], ["Cr", "1g", 0, 0.5, 0.5], ["O", "1b", 0.5, 0, 0], ["O", "1d", 0.5, 0, 0.5], ["O", "1f", 0.5, 0.5, 0], ["O", "1h", 0.5, 0.5, 0.5], ["O", "2m", 0, 0.2628, 0], ["O", "2n", 0, 0.2314, 0.5], ["O", "2q", 0, 0, 0.2424], ["O", "2r", 0, 0.5, 0.2134], ["O", "4v", 0.5, 0.2512, 0.2489]], "relaxed_in": "r²SCAN+U (U = 1 eV on Cr)", "starting_structure": "a calculated one from the Materials Project"}, "values": {"magnetic_order": "antiferromagnetic", "kind_of_order_is_decided_in_this_method": true, "net_moment_μB_per_formula_unit": 0.0, "site_moments_μB": {"Cr": [3.55, -3.55], "O6": [0.05, -0.05], "O8": [0.04, -0.04]}, "list_of_orders": [{"order": "spins opposed in none of the Cr–Cr pairs at 4.21 Å, all at 8.45 Å and all at 8.51 Å", "energy_meV_per_magnetic_atom": -1.0}, {"order": "spins opposed in none of the Cr–Cr pairs at 4.21 Å, none at 8.45 Å and all at 8.51 Å", "energy_meV_per_magnetic_atom": -0.7}, {"order": "parallel spins", "energy_meV_per_magnetic_atom": 0}, {"order": "spins opposed in none of the Cr–Cr pairs at 4.21 Å, all at 8.45 Å and none at 8.51 Å", "energy_meV_per_magnetic_atom": 1.1}, {"order": "the ground state's order (spins opposed in all of the Cr–Cr pairs at 4.21 Å, all at 8.45 Å and all at 8.51 Å)", "energy_meV_per_magnetic_atom": 3.0}]}, "ground_state": {"method": "r²SCAN+U", "program": "dft", "energy_above_hull_meV_per_atom": 114}, "notes_on_the_results": {"notes": ["By their coarse meshes of k-points, the list's energies can be several meV off.", "The lowest calculated mixture of competing phases rests on the fitted energy of Cr, with which that metal's compounds are usually off by 0.1 eV for each of its atoms, and seldom by over 0.3. Alloys and other metal-rich compounds of Cr are left out in r²SCAN+U, and one of them might lower the mixture.", "Spins are opposed in all of the Cr–Cr pairs at 4.18 Å. The spins form alternating (111) layers, 3.4 Å apart. The pairs that O bridges at over 140° are Cr–O–Cr at 4.18 Å (180°), all opposed.", "This is the lowest state found from eight collinear starts. The list's distances and energies, per Cr, are from rougher runs with fewer k-points, on the structure relaxed from parallel spins. With the two compared states relaxed and with the full k-points, this state lies 19.5 meV per Cr below parallel spins. The order that is lowest in the list has no final run to set against this one, so the pattern of the opposed spins is in doubt. The list leaves out further states, from +3.1 up.", "The electrons with a U may settle in several states, and this is the lowest that a search found in this cell."]}}